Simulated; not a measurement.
{"material": "amorphous SiO₂/largely crystalline HfO₂ with an oxide layer of 75% Li and 25% Pr", "family": "dipole layers between amorphous silica and largely crystalline hafnia", "design": {"dopant": "Pr", "codopant": "Li", "share": 75}, "added_cations_1e14_per_cm2": {"Li": 5.44, "Pr": 1.81}, "method": "Learned potentials made this structure. NEP89 quenched the two films, and PET-MAD relaxed them, and then, with every mass set to 25 u, melted the middle of the stack at 5000 K, held it at 3200 K for 4.5 ps, cooled it to 1400 K in 9 ps and then to 100 K, and relaxed it. r²SCAN in our DFT code at 500 eV (PAW, Γ point, dipole correction) then relaxed it for up to 12 steps, towards 0.12 eV/Å. Atoms tagged 0 stayed where the potentials put them, and those tagged 2 moved as one body. The undoped stacks' and crystalline oxides' values were calculated beforehand in our DFT code, with the same PAW files. A threshold shift is the vacuum step of a blank, which is the same stack with a layer of HfO₂, less this stack's. The learned potential is poor for open 4f shells, so it melted La in place of Pr, and only the DFT relaxation tells the two apart. There Pr is trivalent, with its 4f electrons held in the core, so their levels are left out of the gap.", "check_against_measurements": "This method missed its check: for six elements, differences between mean shifts were 0.32 V off, where 0.25 was allowed and predicting no change gives 0.44. That supports a large change's direction, and not its size. The other quantities are unchecked. No measured shift was compared for Li. No measured shift was compared for Pr.", "limits": "There is no silicon channel, gate metal or fixed charge, and the layer was put at the interface by hand. The potentials have no explicit long-range electrostatics. PET-MAD's energies favour large dipoles more than r²SCAN's do, so it probably exaggerates differences between layers. The slab's free faces can set its gap. The melt's height is fixed by an assumed volume for each oxide, which the added thickness mostly repeats.", "note": "This is one small glass. Its step scatters from glass to glass by 0.6 to 1.2 V, depending on the layer, so only the mean of many is a prediction. A state's shares are as our DFT code divides it among the atoms, and another division would give other shares.", "caution": "Some of these results are doubtful; see the notes after them.", "zero_of_the_shifts": "The blank only adds HfO₂ to HfO₂, which should shift nothing, yet its vacuum step lies 0.26 ± 0.05 V from that of the stack with no layer, for an unknown cause. So the zero of these shifts is unsure by about that much, and those from the blank were mostly more negative than the measured ones.", "threshold_shift_of_all_cells_V": {"mean": -0.906, "standard_error": 0.068, "cells": 128, "mean_from_the_stack_with_no_layer": -0.641}, "r2SCAN": {"vacuum_step_hafnia_less_silica_eV": -1.642, "slab_gap_eV": 3.836, "highest_filled_state_shares": {"Si": 0.04, "O": 0.93, "Hf": 0.0, "Li": 0.02, "Pr": 0.0}, "lowest_empty_state_shares": {"Si": 0.0, "O": 0.4, "Hf": 0.6, "Li": 0.0, "Pr": 0.0}, "threshold_shift_V": 0.169, "largest_force_left_eV_per_angstrom": 0.848, "dopants": {"Li": {"effective_coordination_number": 2.92, "oxygen_bond_angstrom": 1.967, "share_of_its_oxygens_on_Si": 0.92, "share_of_its_oxygens_on_Hf": 0.08}, "Pr": {"effective_coordination_number": 4.99, "oxygen_bond_angstrom": 2.395, "share_of_its_oxygens_on_Si": 0.8, "share_of_its_oxygens_on_Hf": 0.2}}, "Si_O_Si_bridges": 40, "oxygens_on_one_Si": 16, "O_O_bonds": 0}, "structure_from_the_learned_potentials": {"cell_angstrom": [10.5, 10.5, 28.0], "elements": "Si Si O O O O O Si O O Si O O O Si O O O Si O O Si Si O O O O Si O O O O Si O Si O Si O Si O O O O O Si O Si Si Si O O Si Si O O O O O O Si O O O O O Si O Si Si O Si O O O O Hf O Hf Hf Hf O O O O O O Hf Hf Hf O O O Hf Hf Hf O O O O O Hf O O O O Hf Hf O O Hf O Hf O O O Hf Hf O O O Hf Hf O O Hf O Hf Hf O Hf O Hf O O O O O O O O O O O O Li Li O Li O O O Li O Pr Li O Pr Li", "tags": "00011101010000001100100100011011000111101101111110000000010110110001011022212212211211211212211211212222111122221212121212111122212211111111222211111111111111", "positions_angstrom": [[7.484, 8.54, 6.209], [7.099, 0.85, 6.198], [1.597, 6.34, 5.867], [5.893, 1.084, 12.128], [5.353, 6.342, 11.721], [5.618, 8.978, 11.794], [4.735, 9.194, 8.876], [2.174, 8.881, 11.738], [6.748, 2.186, 5.331], [0.934, 1.785, 12.62], [2.865, 2.581, 6.334], [6.34, 3.605, 7.442], [8.898, 7.745, 6.256], [1.711, 3.65, 5.898], [1.023, 4.974, 6.508], [5.766, 0.5, 7.098], [3.25, 7.772, 12.292], [7.848, 5.414, 11.791], [5.43, 6.338, 5.973], [4.28, 2.982, 5.694], [4.687, 2.235, 10.03], [6.027, 9.98, 8.348], [9.657, 0.68, 8.028], [8.045, 10.162, 11.956], [5.428, 6.012, 7.588], [2.886, 7.628, 7.824], [1.308, 4.886, 8.111], [4.865, 7.707, 12.473], [1.305, 6.335, 10.413], [9.919, 5.189, 6.317], [6.603, 0.058, 9.761], [1.882, 4.215, 13.922], [6.574, 5.019, 8.225], [10.076, 2.051, 8.822], [5.82, 3.424, 5.901], [2.216, 1.564, 10.357], [5.015, 2.36, 11.606], [3.656, 2.227, 12.516], [2.75, 4.191, 15.193], [6.456, 7.503, 5.543], [2.716, 10.316, 12.267], [9.652, 4.925, 9.813], [7.07, 8.876, 7.757], [5.74, 3.739, 12.05], [6.328, 5.095, 11.386], [6.348, 4.829, 9.775], [9.179, 4.505, 11.39], [4.897, 8.54, 15.357], [6.583, 10.248, 11.388], [3.097, 2.569, 7.934], [2.08, 8.963, 5.738], [1.762, 10.338, 6.568], [2.645, 7.499, 6.219], [8.332, 1.097, 7.218], [2.472, 10.2, 8.012], [7.482, 9.965, 5.398], [10.321, 6.966, 8.267], [2.408, 8.794, 10.117], [4.007, 6.961, 5.53], [0.457, 5.736, 9.24], [5.145, 7.596, 14.066], [2.395, 1.121, 5.813], [9.609, 10.019, 9.155], [2.897, 4.098, 10.258], [0.201, 0.15, 6.898], [9.241, 6.435, 7.146], [7.943, 5.784, 7.838], [2.339, 1.374, 12.004], [3.154, 8.936, 8.746], [0.616, 8.653, 11.898], [3.145, 2.693, 9.566], [5.884, 4.93, 5.245], [5.676, 4.215, 20.738], [5.678, 7.716, 20.732], [8.203, 0.722, 20.933], [0.207, 7.767, 18.584], [8.2, 7.72, 20.93], [4.419, 0.716, 22.316], [5.445, 0.74, 18.661], [9.669, 4.218, 22.328], [2.949, 7.712, 20.923], [10.365, 4.867, 12.366], [4.372, 5.887, 18.557], [0.429, 0.728, 20.734], [1.588, 2.538, 19.022], [1.597, 5.912, 18.951], [4.421, 4.214, 22.321], [8.086, 2.488, 17.136], [2.88, 9.543, 17.245], [5.709, 2.468, 22.695], [9.343, 7.699, 17.014], [0.425, 4.216, 20.745], [9.669, 7.719, 22.316], [8.211, 5.966, 17.51], [0.225, 4.201, 18.554], [3.27, 2.462, 22.75], [9.475, 9.437, 18.839], [9.601, 2.474, 18.71], [0.461, 9.47, 22.679], [9.594, 5.962, 18.943], [1.838, 9.466, 21.211], [0.427, 7.714, 20.734], [2.953, 0.719, 20.925], [3.27, 9.464, 22.737], [9.402, 4.316, 16.975], [0.085, 0.672, 18.564], [5.647, 4.222, 18.69], [1.88, 4.202, 16.85], [8.52, 5.974, 22.749], [9.673, 0.72, 22.319], [5.68, 0.726, 20.736], [1.834, 2.466, 21.224], [1.695, 7.803, 17.089], [5.709, 9.467, 22.683], [4.321, 2.687, 18.626], [7.085, 5.968, 21.221], [2.804, 2.282, 17.37], [8.201, 4.219, 20.942], [3.61, 2.848, 15.557], [3.271, 5.969, 22.747], [5.515, 7.706, 18.61], [7.088, 9.47, 21.22], [1.531, 9.473, 19.034], [6.855, 4.334, 17.139], [8.021, 9.445, 17.334], [6.846, 2.499, 19.071], [4.418, 7.713, 22.311], [1.833, 5.963, 21.224], [8.522, 9.469, 22.747], [2.867, 6.175, 17.272], [0.46, 5.97, 22.695], [7.085, 2.47, 21.226], [4.286, 9.402, 18.748], [6.228, 9.449, 15.572], [6.803, 9.46, 19.032], [4.13, 0.753, 17.088], [6.871, 5.965, 19.146], [6.915, 7.58, 17.22], [3.59, 9.508, 15.267], [4.353, 7.759, 16.779], [8.522, 2.468, 22.755], [5.709, 5.967, 22.688], [0.461, 2.466, 22.698], [2.95, 4.215, 20.938], [8.903, 3.269, 9.192], [0.339, 3.389, 13.472], [6.776, 0.781, 17.23], [1.828, 4.537, 11.931], [3.568, 5.527, 15.545], [7.436, 2.337, 15.287], [9.239, 0.617, 16.973], [0.139, 8.54, 9.756], [8.721, 2.985, 11.176], [9.78, 0.888, 11.09], [3.051, 5.852, 9.905], [1.564, 0.676, 17.093], [5.635, 1.207, 14.935], [0.379, 6.75, 12.099]]}, "structure_after_r2SCAN": {"cell_angstrom": [10.5, 10.5, 28.0], "elements": "Si Si O O O O O Si O O Si O O O Si O O O Si O O Si Si O O O O Si O O O O Si O Si O Si O Si O O O O O Si O Si Si Si O O Si Si O O O O O O Si O O O O O Si O Si Si O Si O O O O Hf O Hf Hf Hf O O O O O O Hf Hf Hf O O O Hf Hf Hf O O O O O Hf O O O O Hf Hf O O Hf O Hf O O O Hf Hf O O O Hf Hf O O Hf O Hf Hf O Hf O Hf O O O O O O O O O O O O Li Li O Li O O O Li O Pr Li O Pr Li", "tags": "00011101010000001100100100011011000111101101111110000000010110110001011022212212211211211212211211212222111122221212121212111122212211111111222211111111111111", "positions_angstrom": [[7.484, 8.54, 6.209], [7.099, 0.85, 6.198], [1.597, 6.34, 5.867], [6.0, 1.251, 12.045], [5.556, 6.454, 11.416], [5.863, 9.123, 11.527], [4.735, 9.194, 8.876], [2.408, 8.885, 11.806], [6.748, 2.186, 5.331], [1.064, 1.791, 12.668], [2.865, 2.581, 6.334], [6.34, 3.605, 7.442], [8.898, 7.745, 6.256], [1.711, 3.65, 5.898], [1.023, 4.974, 6.508], [5.766, 0.5, 7.098], [3.634, 7.898, 12.301], [7.967, 5.415, 11.846], [5.43, 6.338, 5.973], [4.28, 2.982, 5.694], [4.731, 2.293, 9.996], [6.027, 9.98, 8.348], [9.657, 0.68, 8.028], [8.138, 10.564, 12.016], [5.428, 6.012, 7.588], [2.886, 7.628, 7.824], [1.308, 4.886, 8.111], [5.24, 7.812, 12.237], [1.361, 6.368, 10.358], [9.919, 5.189, 6.317], [6.706, 0.186, 9.656], [2.348, 4.411, 13.754], [6.574, 5.019, 8.225], [10.076, 2.051, 8.822], [5.82, 3.424, 5.901], [2.231, 1.613, 10.353], [5.046, 2.49, 11.568], [3.698, 2.346, 12.43], [3.574, 4.473, 14.708], [6.456, 7.503, 5.543], [2.9, 10.373, 12.215], [9.693, 4.913, 9.852], [7.07, 8.876, 7.757], [5.784, 3.855, 12.049], [6.469, 5.139, 11.334], [6.531, 4.739, 9.768], [9.294, 4.503, 11.455], [6.109, 8.769, 14.782], [6.724, 10.461, 11.267], [3.097, 2.569, 7.934], [2.08, 8.963, 5.738], [1.762, 10.338, 6.568], [2.645, 7.499, 6.219], [8.332, 1.097, 7.218], [2.472, 10.2, 8.012], [7.482, 9.965, 5.398], [10.321, 6.966, 8.267], [2.45, 8.799, 10.146], [4.007, 6.961, 5.53], [0.457, 5.744, 9.242], [6.021, 7.666, 13.617], [2.395, 1.121, 5.813], [9.674, 10.04, 9.192], [2.968, 4.157, 10.181], [0.201, 0.15, 6.898], [9.241, 6.435, 7.146], [7.943, 5.784, 7.838], [2.452, 1.408, 12.003], [3.154, 8.936, 8.746], [0.898, 8.564, 12.15], [3.18, 2.722, 9.547], [5.884, 4.93, 5.245], [7.157, 4.503, 20.179], [7.16, 8.004, 20.173], [9.685, 1.01, 20.374], [1.685, 8.035, 18.057], [9.682, 8.008, 20.37], [5.901, 1.004, 21.757], [6.93, 1.036, 18.044], [11.151, 4.506, 21.768], [4.431, 8.001, 20.364], [10.523, 4.859, 12.381], [5.846, 6.12, 17.901], [1.91, 1.016, 20.175], [3.059, 2.782, 18.49], [3.068, 6.251, 18.437], [5.902, 4.502, 21.762], [9.586, 2.762, 16.581], [4.303, 9.862, 16.706], [7.191, 2.756, 22.136], [10.807, 7.99, 16.502], [1.906, 4.504, 20.186], [11.151, 8.007, 21.757], [9.667, 6.244, 16.934], [1.675, 4.479, 18.024], [4.751, 2.75, 22.191], [10.963, 9.716, 18.356], [11.065, 2.759, 18.174], [1.942, 9.758, 22.12], [11.048, 6.241, 18.374], [3.319, 9.754, 20.652], [1.909, 8.002, 20.175], [4.435, 1.007, 20.366], [4.752, 9.752, 22.178], [10.831, 4.575, 16.44], [1.586, 0.978, 18.044], [7.112, 4.504, 18.12], [3.141, 4.502, 16.46], [10.001, 6.262, 22.19], [11.154, 1.008, 21.76], [7.162, 1.014, 20.177], [3.315, 2.754, 20.665], [3.113, 8.111, 16.57], [7.19, 9.755, 22.124], [5.804, 2.993, 17.993], [8.567, 6.256, 20.662], [4.249, 2.571, 16.777], [9.682, 4.507, 20.382], [4.608, 3.213, 14.918], [4.752, 6.257, 22.188], [6.964, 7.981, 18.032], [8.57, 9.758, 20.66], [3.007, 9.771, 18.508], [8.296, 4.594, 16.552], [9.574, 9.703, 16.876], [8.316, 2.745, 18.49], [5.9, 8.001, 21.752], [3.314, 6.251, 20.664], [10.004, 9.757, 22.188], [4.25, 6.467, 16.688], [1.941, 6.258, 22.136], [8.567, 2.758, 20.667], [5.78, 9.703, 18.159], [7.479, 9.593, 14.842], [8.285, 9.762, 18.488], [5.587, 1.058, 16.488], [8.349, 6.245, 18.573], [8.366, 7.898, 16.665], [4.826, 9.758, 14.745], [5.736, 7.999, 16.25], [10.003, 2.756, 22.196], [7.19, 6.255, 22.129], [1.943, 2.754, 22.139], [4.431, 4.503, 20.379], [8.862, 3.286, 9.216], [0.605, 3.473, 13.617], [8.237, 1.0, 16.57], [2.032, 4.66, 11.809], [4.428, 5.842, 14.847], [9.193, 2.574, 14.678], [10.722, 0.884, 16.492], [0.22, 8.528, 9.754], [8.795, 2.989, 11.245], [10.042, 1.06, 11.008], [2.998, 5.805, 9.471], [3.005, 0.97, 16.554], [7.389, 1.287, 14.204], [0.572, 6.724, 12.155]]}, "notes_on_the_results": {"known_limit": "Where our DFT code holds a lanthanide's 4f shell in the core, it uses pslibrary's PAW files with an added f projector. That projector was set by agreement with VASP, so a repeat in VASP isn't wholly independent. "}, "run_times": ["melt and quench of 2 cells with the learned potential PET-MAD, 64 runs (158 atoms): 2,025 to 6,160 s each on 4 vCPUs (AMD EPYC, Intel Xeon).", "r²SCAN relaxation in our DFT code, 128 runs (158 atoms): 114 to 981 s each on 16 vCPUs (AMD EPYC, Intel Xeon).", "HSE06 single point in our DFT code, 4 runs (158 atoms): 711 to 928 s each on 16 vCPUs (Intel Xeon)."]}